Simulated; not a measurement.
{"formula": "C10H8BrN", "space_group": "P2_1/c", "property": "effective masses", "method": {"name": "r²SCAN+rVV10 without spin–orbit coupling or phonons, as the bare bands' conductivity masses, averaged over each edge's carriers at 300 K", "program": "The DFT code and BoltzTraP2 26.3.1"}, "notes": ["A carrier's mass is the harmonic mean over directions.", "The distance to the next band is the least at one k-point, among the states within 0.1 eV of the edge.", "A density-of-states mass gives the effective density of states at 300 K, and can lie under the conductivity mass where a band isn't parabolic.", "Coordinates of k are in the reciprocal axes of the conventional cell.", "The remaining notes are on the crystal's structure and ground state.", "In a crystal of molecules, the gap in r²SCAN+rVV10 was typically 35 to 45% narrower than by G₀W₀ in our tests."], "caution": "Some of these results are doubtful; see the notes after them.", "values": {"electron_mass_mₑ": 2.4, "electron_masses_by_direction_mₑ": {"along b": 1.6, "at 14° from a": 2.4, "at 14° from the normal to the ab plane": 5.6}, "electron_density_of_states_mass_mₑ": 2.4, "effective_density_of_conduction_states_at_300_K_per_cm3": 9.5e+19, "conduction_bottom_at": "zone-boundary point k = (0.5, 0, 0)", "distance_to_the_next_conduction_band_eV": 0.0, "hole_mass_mₑ": 12, "hole_masses_by_direction_mₑ": {"at 5° from [10−1]": 9.5, "along b": 12, "at 19° from [101]": 15}, "hole_density_of_states_mass_mₑ": 8.9, "effective_density_of_valence_states_at_300_K_per_cm3": 6.6e+20, "valence_top_at": "zone-boundary point k = (0.5, 0, 0)", "distance_to_the_next_valence_band_eV": 0.0}, "structure": {"cell": {"a": 13.425, "b": 4.067, "c": 16.889, "beta": 118.9}, "sites": [["C", "4e", 0.0524, 0.1809, 0.1593], ["C", "4e", 0.0907, 0.2128, 0.5997], ["C", "4e", 0.1148, 0.2461, 0.7493], ["C", "4e", 0.1891, 0.0328, 0.6311], ["C", "4e", 0.2156, 0.0576, 0.7831], ["C", "4e", 0.2561, 0.5609, 0.2231], ["C", "4e", 0.2764, 0.5108, 0.3766], ["C", "4e", 0.3579, 0.7566, 0.2623], ["C", "4e", 0.3759, 0.6864, 0.412], ["C", "4e", 0.416, 0.6938, 0.8552], ["H", "4e", 0.0251, 0.5372, 0.3666], ["H", "4e", 0.0434, 0.2269, 0.0285], ["H", "4e", 0.0884, 0.1642, 0.2968], ["H", "4e", 0.244, 0.0859, 0.9195], ["H", "4e", 0.3535, 0.5615, 0.6472], ["H", "4e", 0.4239, 0.7343, 0.4841], ["H", "4e", 0.462, 0.0757, 0.2458], ["H", "4e", 0.4933, 0.5478, 0.8828], ["N", "4e", 0.406, 0.6102, 0.7131], ["Br", "4e", 0.2275, 0.5658, 0.0374]], "relaxed_in": "r²SCAN+rVV10", "starting_structure": "a measured one from the Crystallography Open Database"}, "ground_state": {"method": "r²SCAN+rVV10", "program": "dft", "energy_above_hull_meV_per_atom": 238, "magnetic_order": "none"}, "notes_on_the_results": {"on_the_method": {"known_error": "We have no test on crystals of molecules or on bands as narrow as its holes', whose masses depend strongly on the functional, and whose real carriers often hop as small polarons."}}, "run_times": {"this_property": ["r²SCAN+rVV10 single point with band energies, 6 runs (80 atoms, 18 k-points): from 12 s (bands at 1 k-point) to 1.7 min (bands at 320 k-points) on 16 vCPUs (Intel Xeon), summing to 5.9 min.", "BoltzTraP2, band interpolation and Boltzmann transport (80 atoms, 8 bands, 226 irreducible k-points): 3 s on 4 vCPUs (AMD EPYC).", "Together these used 95 vCPU-minutes."]}}